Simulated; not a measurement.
{"formula": "Zr3AgO", "space_group": "Cmcm", "property": "relaxed structure and formation energy", "method": {"name": "r²SCAN", "program": "dft", "known_error": "On compounds other than oxides and halides in our tests, it missed measured formation enthalpies by 0.06 eV per atom and volumes by 1.6% on average. Its competing phases and elements may have used any of our builds. Put on one zero, their energies agreed within 0.13 meV per atom in nine of ten, but about one magnetic run in fifty ended in another state."}, "notes": ["A learned potential took the relaxation's first steps, and DFT finished it. No distortion of lower symmetry was looked for, except any that an order of spins or orbitals brings, so the crystal may be unstable against one.", "The hull is built from a list of measured and predicted phases of these elements, in the same method. Most of those were relaxed by a learned potential and then loosely by DFT, which in a few left the potential's cell as it was.", "In our tests the cohesive energies of 22 transition metals missed by 0.4 eV per atom on average, and a compound carries its elements' errors in proportion.", "The states at the Fermi level are averaged over about 0.1 eV.", "A label such as Zr1 counts that element's sites, in the structure's order.", "The formation energy is relative to ω-Zr (lower in r²SCAN than its usual form), fcc Ag and O₂ molecules.", "Our list of phases has no other structure of this formula, so none was compared."], "values": {"formation_energy_eV_per_atom": -1.193, "energy_above_hull_meV_per_atom": 48, "cohesive_energy_eV_per_atom": 5.75, "band_gap_eV": 0.0, "states_at_fermi_level_per_eV_per_atom": 0.57, "unenhanced_sommerfeld_coefficient_mJ_per_K2_per_mol_of_atoms": 1.34, "density_g_per_cm3": 7.5, "volume_Å3_per_atom": 17.61, "magnetic_order": "none", "dimensions_of_bonding": 3, "is_polar": false, "nearest_neighbours_Å": {"Zr–O": 2.26, "Zr–Ag": 2.89}, "neighbours": {"Zr1": "2 O at 2.32 Å (155° apart), 3 Ag (2 at 2.90 and 1 at 3.38 Å) and 10 Zr (4 at 3.19, 4 at 3.30 and 2 at 3.38 Å)", "Zr2": "2 O at 2.26 Å (97° apart), 3 Ag (2 at 2.89 and 1 at 3.03 Å) and 10 Zr at 3.00 to 3.72 Å", "Ag": "9 Zr at 2.89 to 3.38 Å and 2 Ag at 3.38 Å", "O": "6 Zr (4 at 2.26 and 2 at 2.32 Å) [OZr₆ octahedron, angles 83 to 97°]"}, "lowest_mixture_of_other_formulas": [{"formula": "Zr2O", "space_group": "P-31m", "share_of_atoms": 0.6, "formation_energy_eV_per_atom": -1.985, "structure_is_from": "OQMD"}, {"formula": "ZrAg", "space_group": "P4/nmm", "share_of_atoms": 0.4, "formation_energy_eV_per_atom": -0.123, "structure_is_from": "the Materials Project"}], "energy_above_that_mixture_meV_per_atom": 48}, "structure": {"cell": {"a": 3.38, "b": 11.487, "c": 9.071}, "sites": [["Zr", "4c", 0, 0.0446, 0.25], ["Zr", "8f", 0, 0.3742, 0.0447], ["Ag", "4c", 0, 0.7503, 0.25], ["O", "4a", 0, 0, 0]], "relaxed_in": "r²SCAN", "before_relaxation": {"source": "a calculated one from the Alexandria database", "space_group": "Cmcm", "cell": {"a": 3.401, "b": 11.542, "c": 9.15}, "sites": [["Zr", "4c", 0, 0.0424, 0.25], ["Zr", "8f", 0, 0.3736, 0.0442], ["Ag", "4c", 0, 0.7498, 0.25], ["O", "4a", 0, 0, 0]]}}, "notes_on_the_results": {"notes": ["No lower state came from starting with parallel or opposed spins."]}, "run_times": {"relaxation_and_ground_state": ["The learned potential PET-MAD, first guess at the structure, which DFT may not use (10 atoms): 15 s on 4 vCPUs (AMD EPYC).", "r²SCAN single point, 9 runs (10 atoms): from 10 s (180 k-points, light settings) to 35 s (180 k-points, spin-polarised, light settings) on 4 vCPUs (AMD EPYC), summing to 3.3 min.", "r²SCAN single point, 3 runs (spin-polarised, light settings): from 11 s (10 atoms, 180 k-points) to 20 s (20 atoms, 96 k-points) on 16 vCPUs (AMD EPYC), summing to 45 s.", "r²SCAN relaxation (10 atoms, 288 k-points, 6 steps): 15 s on 16 vCPUs (AMD EPYC).", "r²SCAN single point with band energies (10 atoms, 288 k-points, bands at 242 k-points): 13 s on 16 vCPUs (AMD EPYC).", "Together these used 34 vCPU-minutes."]}}